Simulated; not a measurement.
{"formula": "Cs3CaNp3S8", "space_group": "R-3m", "property": "magnetic ground state among collinear orders", "method": {"name": "r²SCAN+rVV10", "program": "dft", "known_error": "On compounds of Ce, Yb and the actinides in our tests, it told rightly whether a magnet has a net moment or is an antiferromagnet in 29 of 41, and gave moments to 30 of 43 that have no magnetic order."}, "notes": ["The moments are spins alone, and a site's is that within a sphere whose radius is about 0.4 of its atom's shortest bond.", "A label such as S1 counts that element's sites, in the structure's order.", "The values with spin–orbit coupling rest on a further run, with no atom moved and the spins started along c. All the others leave it out. A small change in an actinide's spin doesn't show that the coupling matters little.", "The polarisation is averaged over about 0.1 eV.", "A partly filled 5f shell has several states in r²SCAN, and a calculation can end in one that is up to 0.1 eV per atom above the lowest, with another gap and another ranking of the magnetic orders.", "The moments on neptunium are the spins alone, without the orbital moment, which opposes the spin and is usually as large or larger. The real moments on neptunium, and their order, may be quite different, or they may vanish.", "The ground state's two gaps alone don't show whether spin–orbit coupling has inverted the bands.", "r²SCAN+rVV10 can give a metal moments that are too large, or that the real one lacks, and can choose the wrong order."], "caution": "Some of these results are doubtful; see the notes after them.", "values": {"magnetic_order": "ferromagnetic", "kind_of_order_is_decided_in_this_method": false, "net_moment_μB_per_formula_unit": 10.0, "magnetisation_T": 0.25, "site_moments_μB": {"Np": 3.2, "S1": -0.05, "S2": -0.06}, "spin_polarisation_at_fermi_level_percent": 100, "whole_band_gap_of_the_insulating_spin_eV": 2.92, "with_spin_orbit": {"sizes_of_spin_moments_μB": {"Np": 3.04}, "net_spin_moment_μB_per_formula_unit": 9.59}, "without_it_on_the_same_k_points": {"sizes_of_spin_moments_μB": {"Np": 3.2}, "net_spin_moment_μB_per_formula_unit": 10.0}, "list_of_orders": [{"order": "spins opposed in none of the Np–Np pairs at 4.08 Å and all at 8.40 Å", "energy_meV_per_magnetic_atom": 0.0}, {"order": "parallel spins", "energy_meV_per_magnetic_atom": 0}, {"order": "spins opposed in 1/3 of the Np–Np pairs at 4.08 Å and 1/3 at 8.40 Å", "energy_meV_per_magnetic_atom": 15.5}, {"order": "spins opposed in 1/3 of the Np–Np pairs at 4.08 Å and 1/6 at 8.40 Å", "energy_meV_per_magnetic_atom": 15.5}]}, "structure": {"cell": {"a": 8.162, "c": 24.197}, "sites": [["Cs", "9d", 0.5, 0, 0.5], ["Ca", "3a", 0, 0, 0], ["Np", "9e", 0.5, 0, 0], ["S", "6c", 0, 0, 0.2723], ["S", "18h", 0.1605, 0.8395, 0.6069]], "relaxed_in": "r²SCAN+rVV10", "starting_structure": "a calculated one from the Alexandria database"}, "ground_state": {"method": "r²SCAN+rVV10", "program": "dft", "energy_above_hull_meV_per_atom": 15}, "notes_on_the_results": {"notes": ["By their coarse meshes of k-points, the list's energies can be several meV off.", "The magnetic order is undecided, since the lowest states are too close to rank with confidence. The values are for one of them.", "This is the lowest state found from six collinear starts. The list's distances and energies, per Np, are from rougher runs with fewer k-points, on the structure relaxed from parallel spins. The list leaves out further states, from +37 up.", "The ground state's Fermi level lies about 0.2 eV above a gap of about 0.4 eV, with 1 electron between them for every 15 atoms. It is a half-metal, with its gap in the minority spin. r²SCAN puts the filled 5f levels of neptunium too high and the empty ones too low, which can close a gap, and then makes its magnetic order and spin polarisation unreliable."]}}